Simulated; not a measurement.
{"formula": "SnICl", "space_group": "Pnma", "property": "spin–orbit splittings at the band edges", "method": {"name": "r²SCAN with spin–orbit coupling", "program": "dft", "known_error": "In our tests on 11 semiconductors with no atom heavier than tellurium, r²SCAN's split-off energies were typically 5% under the measured ones (in Carrier and Wei, arXiv:cond-mat/0403409), while its gaps are usually too narrow, and its spin splittings have had only one test against measurement (Sakano et al., arXiv:1205.3005)."}, "notes": ["The bands, and so the gap, were made self-consistent with spin–orbit coupling, with no atom moved.", "The crystal has an inversion, which with time reversal keeps every level twofold, so no band's spins are split.", "Coordinates of k are in the reciprocal axes of the conventional cell.", "The remaining notes are on the crystal's structure and ground state.", "The gap of a halide in r²SCAN+rVV10 is typically 25 to 35% too narrow, by our tests.", "With spin–orbit coupling a gap in r²SCAN+rVV10 is usually too narrow, so it needn't be nearer the real one than the gap without."], "structure": {"cell": {"a": 8.525, "b": 4.384, "c": 10.139}, "sites": [["Sn", "4c", 0.1422, 0.25, 0.1489], ["I", "4c", 0.4901, 0.25, 0.83], ["Cl", "4c", 0.357, 0.25, 0.4466]], "relaxed_in": "r²SCAN+rVV10", "starting_structure": "a calculated one from the Materials Project"}, "values": {"r²SCAN_gap_without_the_coupling_eV": 2.76, "r²SCAN_gap_with_the_coupling_eV": 2.6, "valence_top_at": "near k = (0.17, 0, 0.33)", "conduction_bottom_at": "near k = (0, 0, 0.42)", "valence_spin_splitting_meV": 0, "valence_spin_splitting_coefficient_α_eV_Å": 0, "conduction_spin_splitting_meV": 0, "conduction_spin_splitting_coefficient_α_eV_Å": 0}, "ground_state": {"method": "r²SCAN+rVV10", "program": "dft", "energy_above_hull_meV_per_atom": 0, "magnetic_order": "none"}, "notes_on_the_results": {"notes": ["Without the coupling, neither edge is a threefold level that lies clear of the other bands, so no split-off energy is given."]}, "run_times": {"this_property": ["r²SCAN single point, 2 runs (12 atoms): 13 s (36 k-points) and 20 s (108 k-points) on 4 vCPUs (AMD EPYC).", "r²SCAN single point with band energies (12 atoms, 36 k-points, bands at 56 k-points): 8 s on 16 vCPUs (AMD EPYC).", "r²SCAN single point with band energies, 4 runs (12 atoms, 36 k-points): from 16 s (bands at 10 k-points) to 21 s (bands at 33 k-points) on 4 vCPUs (AMD EPYC), summing to 74 s.", "r²SCAN+SOC single point with band energies (12 atoms, 36 k-points, with a search for the band edges over many further k-points): 14 s on 16 vCPUs (AMD EPYC).", "Together these used 13 vCPU-minutes."]}}